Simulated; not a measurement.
{"material": "ZnO with Be on 8.33% of the cation sites, as a (0001) film at +3% biaxial strain", "series": ["ZnO with 4 Be on cation sites, in a cell of 48 formula units, as a film: the strain changes", "ZnO with 4 X on cation sites, in a cell of 48 formula units, as a film at +3% strain: the element X changes", "ZnO with n Be on cation sites, in a cell of 48 formula units, as a film at +3% strain: the number n changes"], "method": "Plane-wave PAW DFT in our DFT code, with static nuclei, in a neutral periodic cell of 48 formula units, Zn44Be4O48. Structures were searched with the learned potential PET-MAD, which also proposed the steps, and relaxed on r²SCAN+rVV10's forces at the k-point (¼, ¼, ¼). Values in r²SCAN, PBEsol and LDA are each relaxed again in that functional, on its own lattice, and HSE06's are single points on the r²SCAN+rVV10 structures. Energies, gaps and charges are taken on four k-points that include Γ, after a search for lower electronic states, which also tries spin in the main method, and in the others if the gap is narrow. A gap is between the last filled and the first empty level there, a defect's included. The smooth cutoff is centred at 570 eV, or 510 eV in HSE06. The film is a bulk cell with no surfaces, whose plane is held at this strain from the same composition's stress-free wurtzite phase (positive is tensile). Its height is free. The cations are in one fixed quasi-random arrangement. Coordinations are Hoppe's effective ones, with their weighted bond lengths. The layered structure is the wurtzite's own cell, relaxed with each column's mean buckling held at zero, so it needn't be a minimum. Two cells' levels are lined up by the mean electrostatic potential at their O atoms. There is no vibrational, surface or interface energy.", "known_errors": ["The checks against measurements give mean differences, for r²SCAN+rVV10 unless another method is named. Our marks were set beforehand. A value's is in brackets, and changes between compositions or stresses have to be within 50% of their size, with 80% going the right way.", "The lattice constant a, against AlScN and GaScN films: 0.8% off on 13 values (mark 1%); the changes are 31% off; 9 of 9 go the right way. This met our marks.", "The ratio c/a, against AlScN, AlBN, GaScN and ZnMgO films: 0.9% off on 20 values (mark 1.5%); the changes are 33% off; 12 of 12 go the right way. This met our marks.", "The HSE06 gap, against AlScN, AlBN, AlYN and ZnMgO films: 12% off on 13 values (mark 10%); the changes are 39% off; 7 of 8 go the right way. This missed our marks.", "The dopant's share past which rock salt is lower than wurtzite, against where it first appears in films: 33% off on 4 values (mark 25%). This missed our marks. It's 49% against 35 to 40% in AlScN, 37% against 58% in ZnMgO, and 19% against 30% in AlCrN.", "Other dopants weren't checked, nor the effects of vacancies or strain.", "VASP's r²SCAN+rVV10 differs by 1% on 7 energies (of 339 meV per formula unit on average).", "In undoped crystals, on 33 energies (of 350 meV per formula unit on average), the differences from the RPA are 3% for r²SCAN+rVV10, 5% for r²SCAN, 9% for PBEsol, 6% for LDA and 4% for HSE06.", "A doped cell's stress-free phases are searched twice, the second time harder. So a lower form may remain.", "Another quasi-random arrangement of the dopants changed 36 energies between phases by 5% on average, and 27 meV per formula unit at most."], "energy_over_the_wurtzite_phase_meV_per_formula_unit": {"layered hexagonal (held flat)": {"r²SCAN+rVV10": 127.0, "r²SCAN": 129.7, "PBEsol": 133.4, "LDA": 142.8, "HSE06": 155.3, "methods_agree_on_the_sign": "yes"}}, "lowest_of_these": {"r²SCAN+rVV10": "wurtzite", "r²SCAN": "wurtzite", "PBEsol": "wurtzite", "LDA": "wurtzite", "HSE06": "wurtzite"}, "changes": {"from": "ZnO with Be on 8.33% of the cation sites, as a (0001) film at 0% biaxial strain", "the layered hexagonal (held flat) phase's energy over the wurtzite phase's, in meV per formula unit": {"r²SCAN+rVV10": -119.1, "r²SCAN": -109.9, "PBEsol": -106.8, "LDA": -120.9, "HSE06": -108.9, "methods_agree_on_the_sign": "yes"}, "the wurtzite phase's gap, in eV": {"r²SCAN+rVV10": 0.01, "r²SCAN": 0.01, "PBEsol": 0.01, "LDA": 0.02, "HSE06": 0.0, "methods_agree_on_the_sign": "too close to tell"}, "the wurtzite phase's last filled and first empty levels, in eV": {"HSE06": [-0.14, -0.14]}}, "phases": {"wurtzite": {"search": "PET-MAD relaxed 17 starts, of which 17 kept this phase, and r²SCAN+rVV10 refined 1.", "r²SCAN+rVV10": {"a_A": 3.274, "c_A": 4.959, "c_over_a": 1.515, "mean_u": 0.3956, "least_and_most_buckling_of_a_column_A": [0.48, 0.67], "volume_per_cation_site_A3": 23.01, "by_element": {"Zn": {"coordination": 4.0, "bond_A": 1.986, "bader_charge_e": 1.29}, "Be": {"coordination": 4.0, "bond_A": 1.709, "bader_charge_e": 1.77}, "O": {"coordination": 3.8, "bond_A": 1.943, "bader_charge_e": -1.33}}, "mean_stress_in_the_plane_GPa": 6.5}, "r²SCAN": {"a_A": 3.284, "c_A": 4.979}, "PBEsol": {"a_A": 3.277, "c_A": 4.984}, "LDA": {"a_A": 3.236, "c_A": 4.924}, "gap_eV": {"r²SCAN+rVV10": 1.48, "r²SCAN": 1.52, "PBEsol": 0.98, "LDA": 1.09, "HSE06": 2.81}}, "layered hexagonal (held flat)": {"r²SCAN+rVV10": {"a_A": 3.274, "c_A": 4.656, "c_over_a": 1.422, "mean_u": 0.5, "least_and_most_buckling_of_a_column_A": [0.0, 0.0], "volume_per_cation_site_A3": 21.61, "by_element": {"Zn": {"coordination": 3.7, "bond_A": 1.957, "bader_charge_e": 1.31}, "Be": {"coordination": 3.0, "bond_A": 1.591, "bader_charge_e": 1.76}, "O": {"coordination": 3.2, "bond_A": 1.881, "bader_charge_e": -1.35}}, "mean_stress_in_the_plane_GPa": -6.0}, "r²SCAN": {"a_A": 3.284, "c_A": 4.693}, "PBEsol": {"a_A": 3.277, "c_A": 4.698}, "LDA": {"a_A": 3.236, "c_A": 4.627}, "gap_eV": {"r²SCAN+rVV10": 1.65, "r²SCAN": 1.67, "PBEsol": 1.15, "LDA": 1.29, "HSE06": 3.04}, "last_filled_and_first_empty_levels'_shifts_from_the_wurtzite_phase_eV": {"HSE06": [0.09, 0.32]}}}, "r²SCAN+rVV10_structure_of_the_wurtzite_phase": {"cell_A": [[9.821, 0.0, 0.0], [0.0, 11.34, 0.0], [0.0, 0.0, 9.918]], "fractional_positions": {"Zn": "0.0007 0.9970 0.0004; 0.1687 0.2507 0.0013; 0.9985 0.1667 0.2475; 0.1733 0.4183 0.2589; 0.0063 0.9993 0.4984; 0.1747 0.2478 0.4968; 0.0001 0.1659 0.7505; 0.1752 0.4173 0.7402; 0.0014 0.4987 0.9997; 0.1701 0.7505 0.0012; 0.9956 0.6681 0.2479; 0.1724 0.9182 0.2584; 0.0085 0.5013 0.4994; 0.1765 0.7482 0.4987; 0.9995 0.6681 0.7518; 0.1724 0.9166 0.7424; 0.3344 0.0005 0.9971; 0.4979 0.2572 0.9939; 0.3388 0.1631 0.2554; 0.4997 0.4250 0.2535; 0.4918 0.2554 0.5035; 0.3380 0.1688 0.7430; 0.3347 0.4988 0.9904; 0.5015 0.7486 0.0083; 0.3389 0.6605 0.2569; 0.4993 0.9121 0.2560; 0.4955 0.7479 0.4918; 0.3391 0.6572 0.7432; 0.4975 0.9151 0.7444; 0.6642 0.0007 0.9991; 0.8325 0.2521 0.9996; 0.6642 0.1694 0.2493; 0.8282 0.4258 0.2509; 0.6579 0.0023 0.4989; 0.8335 0.2526 0.4988; 0.6618 0.1739 0.7482; 0.8259 0.4198 0.7480; 0.6592 0.5020 0.0017; 0.8272 0.7469 0.0066; 0.8284 0.9107 0.2507; 0.6544 0.5013 0.4992; 0.8295 0.7476 0.4946; 0.6617 0.6597 0.7472; 0.8301 0.9147 0.7485", "Be": "0.3357 0.9991 0.5084; 0.4996 0.4175 0.7489; 0.3404 0.4950 0.5115; 0.6646 0.6661 0.2591", "O": "0.9996 0.9950 0.2026; 0.1708 0.2499 0.2033; 0.0022 0.1687 0.4474; 0.1919 0.4241 0.4611; 0.9997 0.9976 0.6981; 0.1670 0.2484 0.6957; 0.0000 0.1661 0.9520; 0.1667 0.4161 0.9408; 0.0038 0.4988 0.2015; 0.1714 0.7496 0.2040; 0.0038 0.6703 0.4474; 0.1908 0.9242 0.4589; 0.9998 0.4996 0.6991; 0.1707 0.7461 0.6983; 0.9989 0.6686 0.9536; 0.1683 0.9166 0.9430; 0.3371 0.9981 0.1943; 0.4990 0.2577 0.1956; 0.3371 0.1447 0.4561; 0.4768 0.4246 0.4503; 0.3363 0.0029 0.6764; 0.4991 0.2731 0.7031; 0.3344 0.1668 0.9429; 0.4992 0.4200 0.9192; 0.3336 0.4997 0.1873; 0.5185 0.7395 0.2107; 0.3350 0.6405 0.4581; 0.4778 0.9234 0.4559; 0.3551 0.4885 0.6829; 0.5009 0.7489 0.6899; 0.3360 0.6674 0.9440; 0.4993 0.9136 0.9450; 0.6637 0.0004 0.2008; 0.8315 0.2559 0.2005; 0.6609 0.1722 0.4499; 0.8313 0.4229 0.4516; 0.6642 0.0045 0.6987; 0.8337 0.2515 0.6987; 0.6646 0.1684 0.9487; 0.8289 0.4203 0.9497; 0.6629 0.5221 0.2040; 0.8102 0.7378 0.2080; 0.6633 0.6660 0.4271; 0.8310 0.9189 0.4507; 0.6438 0.4890 0.6988; 0.8288 0.7457 0.6945; 0.6639 0.6664 0.9437; 0.8317 0.9141 0.9504"}}, "run_times": ["one phase's search with PET-MAD, and its r²SCAN+rVV10 relaxations in our DFT code, 2 runs (96 atoms): 80 to 109 s each on 8 vCPUs (AMD EPYC).", "one phase's r²SCAN+rVV10 relaxations in our DFT code as a clamped film, with starts and steps from PET-MAD (96 atoms): 89 s on 8 vCPUs (Intel Xeon).", "one route's r²SCAN+rVV10 relaxations and elastic bands in our DFT code, with starts and steps from PET-MAD (96 atoms): 618 s on 8 vCPUs (AMD EPYC 9755).", "r²SCAN+rVV10 single points in our DFT code, with a search for lower electronic states and Bader charges (96 atoms): 387 s on 8 vCPUs (AMD EPYC 9755).", "the phases, bands and saddle relaxed again in r²SCAN, in our DFT code, with steps from PET-MAD (96 atoms): 488 s on 8 vCPUs (AMD EPYC 9755).", "r²SCAN single points in our DFT code, with a search for lower electronic states (96 atoms): 94 s on 8 vCPUs (AMD EPYC 9755).", "the phases, bands and saddle relaxed again in PBEsol, in our DFT code, with steps from PET-MAD (96 atoms): 429 s on 8 vCPUs (AMD EPYC 9755).", "PBEsol single points in our DFT code, with a search for lower electronic states (96 atoms): 132 s on 8 vCPUs (AMD EPYC 9755).", "the phases, bands and saddle relaxed again in LDA, in our DFT code, with steps from PET-MAD (96 atoms): 488 s on 8 vCPUs (AMD EPYC 9755).", "LDA single points in our DFT code, with a search for lower electronic states (96 atoms): 86 s on 8 vCPUs (AMD EPYC 9755).", "HSE06 single points in our DFT code, with a search for lower electronic states (96 atoms): 28 s on one H100."]}